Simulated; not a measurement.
{"what": "Modifying a surface, as before an etch: added Cl, on bare cubic TaN(100)", "coverage": "2 Cl atoms in the cell, which is 2.6 per nm², or 1/4 for each (1×1) cell of the unreconstructed face", "series": "The coverage changes, through 1, 2, 4, 6, 8, 12 and 16 in the cell.", "method": "Plane-wave PAW DFT in our DFT code, with a smooth cutoff centred on 570 eV, a shifted 4×4 mesh, a dipole correction, and Gaussian smearing of 0.2 eV, extrapolated to zero. Slabs and gases were relaxed in r²SCAN+rVV10. RPBE and rev-vdW-DF2 are single points on the r²SCAN+rVV10 structures and lattice, and of those only rev-vdW-DF2 has dispersion. The cell keeps the untreated lattice, so a modified layer can be strained. Energies have no zero-point, thermal or spin–orbit terms, and none is a barrier. Each slab's energy had a search for lower electronic states, spin-polarised ones included. Each gas is the lowest of a few shapes, in each functional's own lowest spin, which needn't be the measured ground state.", "starting_surface": "Ta₃₂N₃₂, over 77.0 Å². The slab was cut from the bulk crystal, with 4 atomic layers. The lowest 2 are held at the bulk's places.", "search": "Basin hopping with short anneals, on the learned potentials PET-MAD-XS and PET-MAD-S (1.6), which have no spin, tried 6,376 structures, with the added atoms on the surface, in its bonds and beneath it. The lowest structures with other added elements were also tried here, first on a learned potential. The surface's own atoms could move, but none was added or lost. A structure didn't count if a molecule had come off, if two like added atoms had bonded, if one lay among the held atoms, or if it stood over 6 Å above the starting top. DFT calculated 3 of them and relaxed 3, with PET-MAD-S choosing the optimiser's steps. DFT ranked them without spin, apart from the few that had a search for lower states. The lowest in this cell needn't be the real surface's form, nor one that it can reach.", "known_errors": "This surface's values haven't been checked against measurements. On elemental metals, r²SCAN+rVV10 overbound 14 measured adatoms by a mean 12% of their bonds (0.41 eV), and RPBE erred by 5%. Against nine measured enthalpies of reactions among main-group gases, the bare electronic energies were off by a mean 2% (0.16 eV) in r²SCAN+rVV10, 8% in RPBE, 5% in rev-vdW-DF2 and 2% in HSE06. Against four of tungsten's fluorides, which also lack spin–orbit coupling, r²SCAN+rVV10 overbound by a mean 7% (0.9 eV). Removal energies haven't been checked against measurements, and aren't etch rates. They can jump by several eV between coverages, with how well the hole heals. Of about 1,600 whose remaining atoms another calculation also reached, a fifth were over 10% lower with the rest in its lowest known form. RPBE's removal energies can be far below the others'. In one test each on Si, TiN and HfO₂, relaxing the slabs in RPBE at its own volume raised them by 1, 5 and 19% (up to 0.65 eV), which closed under a fifth of that difference. A second search, twice as hard and from another seed, ended over 0.05 eV a cell above or below the first in 3 of 78 plain overlayers, and in 33 of 76 rebuilt layers. Those 33 differed by a median 3% of the mean reaction energy (0.04 eV), and four by over 10%. On the same structures and one k-point, VASP differed from our DFT code by a mean 0.7% in both 173 reaction energies (0.01 eV) and 100 removal energies (0.03 eV). We relaxed four structures on this face again in r²SCAN+rVV10, on a slab with two more free layers. That lowered their mean reaction energies by 1 to 6% (0.06 to 0.30 eV), and moved their changes of the work function by at most 8%. The thicker slab needn't be converged either.", "lowest_structure_in_r²SCAN+rVV10": "The added atoms lie on the surface, and break none of its back bonds.", "reaction_energies_eV (negative is downhill)": [{"reaction": "1/2 Cl₂(g) → Cl(surface)", "mean_from_the_starting_surface": {"r²SCAN+rVV10": -3.08, "RPBE": -2.44, "rev-vdW-DF2": -2.77}, "methods_on_its_sign": "they agree", "mean_from_1_to_2_in_the_cell": {"r²SCAN+rVV10": -3.01, "RPBE": -2.38, "rev-vdW-DF2": -2.72}}, {"reaction": "Cl(g) → Cl(surface)", "mean_from_the_starting_surface": {"r²SCAN+rVV10": -4.39, "RPBE": -3.74, "rev-vdW-DF2": -4.18}, "methods_on_its_sign": "they agree"}, {"reaction": "HCl(g) → Cl(surface) + 1/2 H₂(g)", "mean_from_the_starting_surface": {"r²SCAN+rVV10": -2.12, "RPBE": -1.54, "rev-vdW-DF2": -1.91}, "methods_on_its_sign": "they agree"}], "taking_off_an_atom": {"about": "The energy to take one atom of the surface into the gas, alone or with ligands from within 5 Å. PET-MAD-S ranked up to 12 unlike atoms that have enough within that reach, mostly with only their own and the nearest others, and DFT relaxed what the easiest of those left behind. That had no further search, so each value is an upper bound on its reaction's energy in this cell. A lone atom was taken from a modified site. Bonds and moves are net changes, since a like atom can drop into the hole. Only these products were tried.", "from_this_surface": [{"leaves_as": "TaCl(g)", "its_unpaired_electrons_in_r²SCAN+rVV10": 4, "energy_eV": {"r²SCAN+rVV10": 8.51, "RPBE": 7.09, "rev-vdW-DF2": 8.67}, "methods_on_the_sign": "they agree", "bonds_cut": {"Ta–N": 5}, "its_ligands": "It had 1 of its 1 ligand already.", "atoms_tried": 3, "largest_move_of_the_rest_Å": 0.2}], "from_the_starting_surface": [{"leaves_as": "Ta(g)", "its_unpaired_electrons_in_r²SCAN+rVV10": 3, "energy_eV": {"r²SCAN+rVV10": 9.05, "RPBE": 7.91, "rev-vdW-DF2": 9.18}, "methods_on_the_sign": "they agree", "bonds_cut": {"Ta–N": 5}, "atoms_tried": 1, "largest_move_of_the_rest_Å": 0.29}]}, "the_modified_layer": {"about": "All in r²SCAN+rVV10, as means over each group. For the surface's own atoms, two numbers are the values before and after the modification. Bonds are judged by distance. A back bond joins two of the starting surface's atoms, other than H and terminal groups, and counts as broken once it's 25% longer or another atom has gone into it. ICOHP (more negative for a stronger covalent bond, and not a bond energy) and the bond order ICOBI come from our DFT code's own, still provisional projection, and compare only between bonds of the same elements. Bader's charges are left out where their basins are in doubt. Löwdin's depend on the projection, and show only trends.", "added_atoms": [{"atoms": "2 Cl, bonded to 1 Ta", "height_over_those_Å": 2.39, "Bader_charge_e": -0.66, "Löwdin_charge_e": -0.38, "Cl–Ta": {"length_Å": 2.392, "ICOHP_eV": -4.74, "ICOBI": 0.73}}], "lowest_and_highest_added_atom_over_the_starting_top_Å": [2.23, 2.23], "mean_distance_to_the_nearest_like_added_atom_Å": {"Cl": 6.2}, "the_surface's_atoms": [{"atoms": "2 Ta, bonded to 1 Cl of the added atoms", "rise_Å": 0.18, "Bader_charge_e": [1.9, 2.14], "change_of_Löwdin_charge_e": 0.05, "back_bonds_an_atom": {"before": 5.0, "kept": 5.0}, "kept_back_bonds": {"to": "N", "length_Å": [2.189, 2.225], "ICOHP_eV": [-4.08, -3.66], "ICOBI": [0.57, 0.491]}}], "broken_back_bonds_in_the_cell": 0}, "levels_eV": {"work_function_before_and_after": {"r²SCAN+rVV10": [3.12, 4.95], "RPBE": [2.94, 4.74], "rev-vdW-DF2": [3.52, 5.17]}, "its_change": {"r²SCAN+rVV10": 1.83, "RPBE": 1.8, "rev-vdW-DF2": 1.65}}, "other_structures": {"others_that_r²SCAN+rVV10_relaxed_to_within_0.01_to_0.2_eV_a_cell": 1}, "structure": {"about": "Relaxed in r²SCAN+rVV10, in Cartesian Å, and without its 32 deepest atoms.", "cell": [[8.774, 0.0, 0.0], [0.0, 8.774, 0.0], [0.0, 0.0, 26.0]], "added": ["Cl 4.41 0.03 11.01", "Cl 0.02 4.42 11.01"], "others": ["N 6.63 8.75 8.72", "N 2.24 4.36 8.72", "N 8.75 6.62 8.70", "N 4.36 2.23 8.70", "N 4.37 6.57 8.69", "N 8.75 2.18 8.69", "N 2.19 8.75 8.68", "N 6.57 4.37 8.68", "Ta 4.44 0.04 8.62", "Ta 0.05 4.43 8.62", "Ta 6.56 2.16 8.44", "Ta 2.17 6.55 8.44", "Ta 8.77 0.00 8.43", "Ta 4.38 4.39 8.43", "Ta 6.54 6.55 8.43", "Ta 2.16 2.16 8.43", "Ta 6.46 0.13 6.47", "Ta 2.07 4.52 6.47", "Ta 4.53 6.50 6.46", "Ta 0.14 6.46 6.46", "Ta 0.15 2.11 6.46", "Ta 4.52 2.08 6.46", "Ta 2.10 0.14 6.46", "Ta 6.49 4.53 6.46", "N 8.66 4.27 6.39", "N 4.27 8.66 6.39", "N 8.66 8.66 6.38", "N 2.35 6.73 6.38", "N 4.27 4.28 6.38", "N 6.73 2.34 6.38", "N 6.74 6.73 6.37", "N 2.36 2.35 6.37"]}, "run_times": ["r²SCAN+rVV10 relaxation of the starting surface in our DFT code, with other functionals' single points (64 atoms): 1,971 s on 16 vCPUs (AMD EPYC).", "r²SCAN+rVV10 relaxations of a gas in our DFT code, with other functionals' single points, 6 runs (1 to 2 atoms): 29 to 3,354 s each on 8 vCPUs (AMD EPYC).", "relaxations with the treatment undone, on the learned potential PET-MAD-S (1.6): 31 s on 32 vCPUs (AMD EPYC 9755).", "r²SCAN+rVV10 relaxations of the surfaces that products leave behind, in our DFT code, with other functionals' single points, 2 runs (63 to 64 atoms): 1,240 to 2,364 s each on 32 vCPUs (AMD EPYC).", "basin hopping on the learned potentials PET-MAD-XS and PET-MAD-S (1.6), 2 runs (66 atoms): 687 to 952 s each on 16 vCPUs (AMD EPYC).", "r²SCAN+rVV10 relaxations of a coverage's candidates in our DFT code, with other functionals' single points (66 atoms): 3,722 s on 32 vCPUs (Intel Xeon).", "relaxations with a learned potential, and not DFT (66 atoms): 1 s on one shared H100.", "a look for atoms to remove, on the learned potential PET-MAD-S (1.6): 20 s on 32 vCPUs (AMD EPYC 9755)."]}